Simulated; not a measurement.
{"formula": "YSi", "space_group": "Cmcm", "property": "relaxed structure and ground state", "method": {"name": "PBE", "program": "dft", "in_general": "The crystal is relaxed with density functional theory in a plane-wave PAW code, using PBE, a GGA functional, with spin. DFT starts from a learned potential's guess (PET-MAD or PET-OMat) where that lies near the starting structure, and from the starting structure too where the guess goes far. A few collinear magnetic orders are tried wherever a moment survives, and the relaxation keeps the starting symmetry unless such an order lowers it. All this is at 0 K, for perfectly ordered crystals, without zero-point energy, spin–orbit coupling, a Hubbard U or long-range dispersion forces."}, "structure": {"cell": {"a": 4.281, "b": 10.561, "c": 3.84}, "sites": [["Y", "4c", 0, 0.1404, 0.25], ["Si", "4c", 0, 0.4238, 0.25]], "relaxed_in": "PBE", "starting_structure": "a calculated one from the Materials Project", "before_relaxation": {"space_group": "Cmcm", "cell": {"a": 4.287, "b": 10.568, "c": 3.834}, "sites": [["Y", "4c", 0, 0.1406, 0.25], ["Si", "4c", 0, 0.4245, 0.25]]}}, "values": {"volume_Å3_per_atom": 21.7, "density_g_per_cm3": 4.48, "formation_energy_eV_per_atom": -0.862, "band_gap_eV": 0.0, "magnetic_order": "none"}, "notes_on_the_results": {"notes": ["Relaxed YSi: space group Cmcm, 4 atoms in the primitive cell, 21.70 Å³ per atom, 4.48 g/cm³", "Neighbours: Y has 7 Si (4 at 2.95, 1 at 2.99 and 2 at 3.13 Å) and 6 Y (2 at 3.53 and 4 at 3.69 Å). Si has 2 Si at 2.50 Å (100° apart) and 7 Y (4 at 2.95, 1 at 2.99 and 2 at 3.13 Å).", "Formation energy: −0.862 eV per atom, from hcp Y (space group P6_3/mmc) and Si (space group Fd-3m).", "Magnetism: no moments. No lower state came from starting with parallel or opposed spins.", "Band gap (PBE): none, so it is a metal. The density of states at the Fermi level, averaged over about 0.1 eV, is 0.53 per eV per atom."]}, "run_times": {"this_calculation": ["PBE single point, 12 runs: from 3 s (4 atoms, 120 k-points, spin-polarised) to 8 s (8 atoms, 192 k-points, spin-polarised, light settings) on 4 vCPUs, summing to 57 s.", "PBE relaxation (4 atoms, 448 k-points, 5 steps): 6 s on 4 vCPUs (AMD EPYC).", "PBE relaxation (4 atoms, 2,496 k-points, 5 steps): 7 s on 16 vCPUs (Intel Xeon).", "PBE single point with band energies (4 atoms, 480 k-points, bands at 401 k-points): 6 s on 4 vCPUs (AMD EPYC).", "Together these used 6.5 vCPU-minutes."]}}